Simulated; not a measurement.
{"formula": "MnCo4Ge6", "space_group": "I-42m", "property": "surface energy and work function", "of": {"face": "(1 1 0)", "terminations": ["Ge, with Co at 0.17 Å beneath it as cut", "MnCo2Ge2, with Ge at 1.40 Å beneath it as cut"]}, "method": {"name": "r²SCAN on a slab", "program": "dft", "known_error": "In our r²SCAN tests on four faces of Fe and Ni, work functions were 0.25 to 1.0 eV too low, and Fe's mean surface energy matched measurement; other magnets' are untested."}, "notes": ["The slab was started in the crystal's magnetic order, and no other was tried at the face.", "The surface stress is rough: in our test on one face of a metal, it went from 0.8 to 1.9 N/m with the mesh and the thickness.", "The moments are sizes, for each element's outermost atoms, however deep those lie. Each is within a sphere whose radius is about 0.4 of its atom's shortest bond, so a change in that bond at the face changes the value by that alone.", "The cut breaks 16.3 Co–Ge (2.32 to 2.39 Å), 8.1 Mn–Ge (2.87 to 3.04 Å), 5.4 Co–Co (2.59 Å), 2.7 Ge–Ge (2.80 Å) and 2.7 Mn–Co (2.81 Å) bonds per nm², besides 2.7 Mn–Ge (3.40 Å) contacts, for the two new faces together.", "The slab's two sides differ, so its energy and stress are their means, and any pair of numbers is in the order of the terminations.", "The slab is bare and stoichiometric. A learned potential (PET-OMat) chose its cut and starting positions, from which r²SCAN relaxed it, with its middle held. A reconstruction may have been missed, and no other thickness was tried.", "The remaining notes are on the crystal's structure and ground state.", "r²SCAN puts the magnetic metals Cr, Fe and Co too low in energy beside many of their compounds, so one that has been made can seem unstable, most of all where that element is among its competing phases.", "r²SCAN can give a metal moments that are too large, or that the real one lacks, and can choose the wrong order."], "caution": "The crystal's structure or ground state is in some doubt; see the notes after the results.", "values": {"mean_surface_energy_J_per_m2": 1.32, "work_function_eV": [4.27, 4.73], "mean_tensile_surface_stress_averaged_over_directions_N_per_m": 1.4, "outer_atoms_move_out_from_slab_middle_A": [{"Ge": -0.21}, {"Co": -0.1, "Ge": 0.2, "Mn": -0.43}], "moment_within_spheres_of_topmost_atoms_μB": [{"Mn": 4.16}, {"Mn": 4.13}], "their_moment_within_spheres_in_the_crystal_μB": [{"Mn": 4.27}, {"Mn": 4.27}]}, "structure": {"cell": {"a": 6.077, "c": 8.584}, "sites": [["Mn", "2a", 0, 0, 0], ["Co", "8i", 0.1829, 0.1829, 0.4226], ["Ge", "4c", 0, 0.5, 0], ["Ge", "8i", 0.1628, 0.1628, 0.7082]], "relaxed_in": "r²SCAN", "starting_structure": "a calculated one from the Alexandria database", "slab": {"atoms": 33, "thickness_A": 12.9, "surface_cell": {"a": 6.07, "b": 6.07, "gamma": 90.1}}}, "ground_state": {"method": "r²SCAN", "program": "dft", "energy_above_hull_meV_per_atom": 66, "magnetic_order": "ferromagnetic", "kind_of_order_is_decided_in_this_method": false}, "notes_on_the_results": {"notes": ["The remaining notes are on the crystal's structure and ground state.", "The magnetic order is undecided, since the lowest states are too close to rank with confidence."]}, "run_times": {"this_property": ["The learned potential PET-OMat, first guess at the structure, which DFT may not use (11 atoms): 12 s on 4 vCPUs (Intel Xeon).", "The learned potential PET-OMat, screening and relaxations of candidate slabs, 4 runs (at most 96 atoms): from 70 s (1 face) to 5.7 min (12 faces) on 16 vCPUs, summing to 9.7 min.", "r²SCAN relaxation in a fixed cell, 5 runs (spin-polarised, cell with vacuum): from 4.4 min (33 atoms, 36 k-points, 11 steps) to 21 min (66 atoms, 24 k-points, 7 steps) on 16 vCPUs (Intel Xeon), summing to 55 min.", "r²SCAN single point, 8 runs (spin-polarised): from 85 s (11 atoms, 1,134 k-points) to 12 min (66 atoms, 54 k-points, cell with vacuum) on 16 vCPUs (Intel Xeon), summing to 44 min.", "r²SCAN single point (11 atoms, 1,296 k-points, spin-polarised): 3.6 min on 4 vCPUs (AMD EPYC 9R45).", "Together these used 29 vCPU-hours.", "These runs were for 5 cuts of its faces together."]}}